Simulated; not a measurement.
{"formula": "NiRh3Ir", "space_group": "P-1", "property": "plasma frequency and Fermi velocity", "method": {"name": "r²SCAN", "program": "The DFT code and BoltzTraP2 26.3.1", "known_error": "In our tests on 28 metals, its plasma frequencies missed the measured ones by 13% in the median and were mostly too high, most of all in the magnets Fe and FeSn, at 1.7 and 2.6 times the measured."}, "notes": ["BoltzTraP2 interpolated the bands from 13501 irreducible k-points. The sums over the Fermi surface are at 300 K, without spin–orbit coupling. The plasma frequency is Drude's, unscreened. All electrons are taken to have one mean free path λ, which isn't calculated. Correlations that make electrons heavier are left out.", "These are the figures of the magnetic order that is given, and can change much with that order.", "The remaining notes are on the crystal's structure and ground state.", "r²SCAN can give a metal moments that are too large, or that the real one lacks, and can choose the wrong order."], "caution": "The crystal's structure or ground state is in some doubt; see the notes after the results.", "structure": {"cell": {"a": 4.609, "b": 4.628, "c": 6.995, "alpha": 109.01, "beta": 102.63, "gamma": 99.76}, "sites": [["Ni", "2i", 0.1469, 0.295, 0.0483], ["Rh", "2i", 0.2486, 0.5014, 0.7565], ["Rh", "2i", 0.3473, 0.6963, 0.4477], ["Rh", "2i", 0.4433, 0.8973, 0.1464], ["Ir", "2i", 0.0482, 0.0957, 0.3453]], "relaxed_in": "r²SCAN", "starting_structure": "a calculated one from the Alexandria database"}, "values": {"plasma_frequency_eV": 5.11, "rms_fermi_velocity_1e5_m_per_s": 3.26, "resistivity_times_mean_free_path_1e-16_ohm_m2": 6.88, "lowest_plasma_frequency_eV": 4.88, "highest_plasma_frequency_eV": 5.39, "resistivity_times_mean_free_path_along_best_axis_1e-16_ohm_m2": 6.4, "resistivity_times_mean_free_path_along_worst_axis_1e-16_ohm_m2": 7.4, "spin_polarisation_of_current_percent": -39}, "ground_state": {"method": "r²SCAN", "program": "dft", "energy_above_hull_meV_per_atom": 33, "magnetic_order": "ferromagnetic", "kind_of_order_is_decided_in_this_method": false}, "notes_on_the_results": {"notes": ["The plasma frequency is 5.39 eV at 2° from the normal to the ab plane, 5.04 at 7° from [110] and 4.88 at 7° from [1−10], with a root mean square of 5.11.", "The resistivity times λ is 6.40 × 10⁻¹⁶ Ω m² at 6° from the normal to the ab plane, 6.92 at 14° from [110] and 7.40 at 14° from [1−10], with a harmonic mean of 6.88.", "The mean plasma frequency is 2.83 eV for the majority spin and 4.25 eV for the minority spin, which add in squares. In these sums the two spins have 0.58 and 0.67 states per eV and atom, with root-mean-square velocities of 2.66 and 3.71 × 10⁵ m/s. With one relaxation time, the current's spin polarisation is 39%, in favour of the minority spin.", "The remaining notes are on the crystal's structure and ground state.", "The magnetic order is undecided, since the lowest states are too close to rank with confidence."]}, "run_times": {"this_property": ["r²SCAN single point with band energies, 58 runs (10 atoms, 864 k-points, spin-polarised): from 48 s (bands at 435 k-points) to 1.8 min (bands at 442 k-points) on 16 vCPUs (AMD EPYC), summing to 69 min.", "BoltzTraP2, band interpolation and Boltzmann transport, 3 runs (10 atoms): from 8 s (23 bands, 314 irreducible k-points) to 30 s (24 bands, 2,201 irreducible k-points) on 4 vCPUs (AMD EPYC), summing to 50 s.", "BoltzTraP2, band interpolation and Boltzmann transport, 2 runs (10 atoms, 25 bands): 1.8 min (6,338 irreducible k-points) and 9.7 min (13,501 irreducible k-points) on 32 vCPUs (Intel Xeon).", "Together these used 25 vCPU-hours."]}}